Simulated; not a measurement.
{"formula": "Ti2Cu3Al", "space_group": "P6_3/mmc", "property": "Bader charges", "method": {"name": "r²SCAN, with Bader's analysis of the density", "program": "our DFT code", "known_error": "In our tests on over 100 crystals, our DFT code's and VASP's mean charges of an element differed by 0.01 e in the median, and by about 0.3 e at most, in perchlorates, where our DFT code's match a calculation with all the electrons."}, "notes": ["A Bader charge is not an oxidation state: in a salt it's usually smaller, and in an alloy it also counts how the atoms share the space.", "Our own script averages the atoms' charges, and gives any maximum of the density on a bond between two like atoms of a non-metal or metalloid to those atoms.", "Electrons between the atoms, as in an electride, count as an atom's unless the density has a maximum there.", "The remaining notes are on the crystal's structure and ground state.", "r²SCAN can give a metal moments that are too large, or that the real one lacks, and can choose the wrong order."], "values": {"mean_charges_e": {"Ti": 1.16, "Cu": -1.11, "Al": 1.0}, "mean_basin_volumes_Å3": {"Ti": 12.0, "Cu": 16.5, "Al": 10.0}}, "structure": {"cell": {"a": 4.945, "c": 7.881}, "sites": [["Ti", "4f", "1/3", "2/3", 0.0634], ["Cu", "6h", 0.8289, 0.6578, 0.25], ["Al", "2a", 0, 0, 0]], "relaxed_in": "r²SCAN", "starting_structure": "a calculated one from the Alexandria database"}, "ground_state": {"method": "r²SCAN", "program": "our DFT code", "energy_above_hull_meV_per_atom": 0, "magnetic_order": "ferromagnetic"}, "run_times": {"this_property": ["Our DFT code, r²SCAN single point with Bader charges (12 atoms, 700 k-points, spin-polarised): 27 s on 16 vCPUs (AMD EPYC)."]}}